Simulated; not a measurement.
{"fragment": "H", "formula": "H", "covered_by": "Si*, 25 in the cell, or 14.3 a nm²", "face": "Mo(110)", "about": "Part of a network of reactions for the thermal atomic layer deposition of Mo on itself. The slab was cut from the crystal at rev-vdW-DF2's lattice (a = 3.149 Å), and is 6.7 Å thick, with its lowest 50% of atoms held. In rev-vdW-DF2's tests of this slab with Cl, CO and an adatom, a finer k-mesh than the energies' moved an energy of adsorption by up to 0.03 eV (1.5%), a wider cell (where the site was the same) by 0.02 eV (0.8%), and more held layers by 0.02 eV (0.9%), where the percentages are of those energies' mean size. ", "method": "Plane-wave PAW DFT in our DFT code. rev-vdW-DF2 made the structures and vibrations, from starts that learned potentials proposed, and r²SCAN+rVV10, optB88-vdW and RPBE are single points on those structures. optB88-vdW is close kin to rev-vdW-DF2, so their agreement shows little. RPBE has no dispersion, so it binds large fragments too weakly, to the slab and to each other. A star marks what is adsorbed. Energies are electronic, with no zero-point energy unless they say so. PET-MAD ran with D3 dispersion. The slab is Mo100, with its lowest 50 atoms held, in a cell of 1.75 nm² by 22.5 Å, with a dipole correction. Its k-mesh is 2×2 shifted for structures and 3×3 for energies, which are extrapolated from a Gaussian smearing of 0.2 eV. Each energy had a search for lower electronic states. rev-vdW-DF2's also tested for a magnet, and the other methods have spin only where it found one. In a bond or a structure the slab's atoms are marked (s) and the layer's (l), and z is from the slab's highest atom under the layer alone. Atoms count as bonded within 1.22 times the sum of their covalent radii plus 0.1 Å, and hollows of different stacking aren't told apart. Wavenumbers are with the slab held still, so by the reduced mass the stretch of a bond to one of its atoms is too low, by up to about half where that atom is much the lighter. The layer is held still too, so the stretch of a heavy atom's bond to one of its light atoms can be several times too low. The layer serves as the surface. Its atoms stay near their places in the lowest arrangement found in which all touch the slab, and none of the slab's moves by over about 1.8 Å. Each energy is taken against that layer alone. Whatever the equation names is added to the whole layer. Whether such a layer would form, or last at a process's temperature, isn't tested here.", "the_layer_alone_in_rev-vdW-DF2": {"copies_by_their_bonds": {"Si to 3 Mo": 17, "Si to 4 Mo": 5, "Si to 2 Mo": 3}, "contacts_of_bonding_length_between_copies": {"Si–Si": 42}}, "known_errors": ["Against 9 binding energies of H, O and small molecules on Ru, Rh and Ir, derived from measurements, the mean absolute error was 0.33 eV (29% of the mean size) in rev-vdW-DF2, 0.49 (43%) in r²SCAN+rVV10, 0.33 (29%) in optB88-vdW and 0.29 (25%) in RPBE. In rev-vdW-DF2, all of them were too strong. RPBE's error is mostly that of NH₃ and two alkanes, which it binds too weakly or not at all. In rev-vdW-DF2, 7 differences between them of over 0.2 eV (0.61 on average) were 25% off, and 100% had the right sign. So rev-vdW-DF2 missed our pass mark (0.2 eV and 25%, with differences under 50% off and 85% right in sign). Trends between faces are barely tested. No measured case had a halogen, a precursor or a large ligand, or was on Mo or a compound.", "That check is of clean faces. Among spectators only two values were checked, water's binding among O on Ru and CO's barrier to burning among O on Rh (with 0.44 of a layer, against the measured 0.5), and the mean absolute error was 0.18 eV (20% of the mean size) in rev-vdW-DF2, 0.33 (37%) in r²SCAN+rVV10, 0.18 (21%) in optB88-vdW and 0.27 (30%) in RPBE. These are too few for a pass.", "A lower arrangement may exist. A fragment that is no step's reactant has seldom had such a start.", "Of 161 random states and tops on covered faces, a search twice as long from another seed found one lower by over 0.1 eV for 29 (18%), by 1.12 eV at most, and only a higher one for 25. It found one for 1 of the 2 that had none.", "In 14 random cases with no spin in the narrower cells, VASP's r²SCAN+rVV10 gave the saddles' heights over their two ends within 0.008 eV of this program's on average (1.0% of their mean size), and 0.04 eV at worst."], "search": "The learned potential PET-MAD relaxed 32 starts. Another learned potential relaxed the lowest again, with more starts. DFT relaxed 3 of the proposed structures.", "reaction": "0.5 H2(g) → H*", "its_energy_eV": {"covered": {"rev-vdW-DF2": -0.44, "r²SCAN+rVV10": -0.48, "optB88-vdW": -0.45, "RPBE": -0.33, "range": "0.15 eV, 35% of their mean size (0.04 eV without RPBE)", "signs": "agree"}, "clean": {"rev-vdW-DF2": -0.7, "r²SCAN+rVV10": -0.81, "optB88-vdW": -0.67, "RPBE": -0.58}}, "rise_from_the_clean_face_eV": {"rev-vdW-DF2": 0.27, "r²SCAN+rVV10": 0.34, "optB88-vdW": 0.22, "RPBE": 0.25, "range": "0.12 eV, 44% of their mean size (0.12 eV without RPBE)", "signs": "agree"}, "in_rev-vdW-DF2": {"bonded": "H to 1 Si", "bonded_on_the_clean_face": "H to 3 Mo", "bonds_to_the_slab_Å": {"H1–Si(l)": [1.51]}, "bader_charge_e": -0.61, "work_function_eV": {"the_layer_alone": 4.99, "with_it": 5.02}, "wavenumbers_cm-1": "511 576 2019", "structure_Å": "H1 0.00 0.00 3.38; Si(l) -0.85 -0.23 2.16"}, "notes": ["Some of the clean face's values are from a cell of another width."], "doubts": ["Some of these results are doubtful; see the notes after them."], "notes_on_the_results": {"doubts": ["H* moves distant atoms of the slab or the layer by up to 1.19 Å, so its energy may include a change of the face itself."]}, "run_times": ["a search for a fragment's layers with the learned potential PET-MAD (137 atoms): 3,176 s on 16 vCPUs (AMD EPYC).", "anneals by molecular dynamics, and relaxations with a learned potential, and not DFT, 3 runs (125 to 130 atoms): 106 to 159 s each on one shared H100.", "relaxations with a learned potential, and not DFT, 4 runs (125 to 130 atoms): 2 to 5 s each on one shared H100.", "rev-vdW-DF2 relaxation of a slab in our DFT code, 20 runs (125 to 130 atoms): 150 to 689 s each on 16 vCPUs (AMD EPYC, Intel Xeon).", "rev-vdW-DF2 single point on a slab in our DFT code, with a search for lower electronic states, 3 runs (125 to 126 atoms): 60 to 1,417 s each on 16 vCPUs (AMD EPYC, Intel Xeon).", "a search for a fragment's poses with the learned potential PET-MAD (126 atoms): 135 s on 16 vCPUs (Intel Xeon).", "r²SCAN+rVV10 single point on a slab in our DFT code, with a search for lower electronic states, 2 runs (125 to 126 atoms): 250 to 279 s each on 16 vCPUs (AMD EPYC).", "optB88-vdW single point on a slab in our DFT code, with a search for lower electronic states, 2 runs (125 to 126 atoms): 91 to 95 s each on 16 vCPUs (AMD EPYC).", "RPBE single point on a slab in our DFT code, with a search for lower electronic states, 2 runs (125 to 126 atoms): 121 to 165 s each on 16 vCPUs (AMD EPYC, Intel Xeon).", "rev-vdW-DF2 force constants of an adsorbate by finite differences in our DFT code (126 atoms): 184 s on 16 vCPUs (AMD EPYC)."]}